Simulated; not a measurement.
{"formula": "Fr3Sb5O9", "space_group": "P31m", "property": "relaxed structure and formation energy", "method": {"name": "r²SCAN+rVV10", "program": "dft", "known_error": "On compounds with a large volume per atom in our tests, it missed measured formation enthalpies by 0.06 eV per atom and volumes by 1.7% on average."}, "notes": ["The values with spin–orbit coupling rest on a further run, with no atom moved. All the others leave it out.", "The hull is built from a list of measured and predicted phases of these elements, in the same method. Most of those were relaxed by a learned potential and then loosely by DFT, which in a few left the potential's cell as it was.", "A label such as Sb1 counts that element's sites, in the structure's order.", "The formation energy is relative to bcc Fr (a calculated form, as the solid has never been made), rhombohedral Sb and O₂ molecules.", "Our list of phases has no other structure of this formula, so none was compared.", "Nearly all the compounds of Fr from which the hull is built are copies of like elements' compounds, so a missing competing phase is likelier than usual.", "Francium has no stable isotope, so this crystal is radioactive.", "The gap in r²SCAN+rVV10 is typically 20 to 30% too narrow, by our tests."], "values": {"formation_energy_eV_per_atom": -1.523, "energy_above_hull_meV_per_atom": 61, "band_gap_eV": 2.88, "gap_is_direct": false, "least_direct_gap_eV": 3.04, "density_g_per_cm3": 5.41, "volume_Å3_per_atom": 25.66, "magnetic_order": "none", "formation_energy_with_spin_orbit_eV_per_atom": -1.515, "band_gap_with_spin_orbit_eV": 2.86, "least_direct_gap_with_spin_orbit_eV": 3.03, "dimensions_of_bonding": 3, "is_polar": true, "nearest_neighbours_Å": {"Sb–O": 1.88, "Fr–O": 3.01}, "neighbours": {"Fr": "7 O at 3.01 to 3.55 Å", "Sb1": "3 O at 1.96 Å [SbO₃ trigonal pyramid]", "Sb2": "3 O (1 at 1.88 and 2 at 2.00 Å) [SbO₃ trigonal pyramid]", "O1": "1 Sb at 1.88 Å and 3 Fr (1 at 3.01 and 2 at 3.55 Å)", "O2": "2 Sb at 1.96 and 2.00 Å (123° apart) and 2 Fr at 3.13 and 3.44 Å"}, "shortest_distances_of_other_pairs_Å": {"Sb–Sb": 3.47}, "lowest_mixture_of_other_formulas": [{"formula": "FrSbO2", "space_group": "C2/c", "share_of_atoms": 0.706, "formation_energy_eV_per_atom": -1.64, "structure_is_by_analogy": true}, {"formula": "Sb2O3", "space_group": "Pccn", "share_of_atoms": 0.294, "formation_energy_eV_per_atom": -1.449, "structure_is_from": "the Materials Project"}], "energy_above_that_mixture_meV_per_atom": 61}, "structure": {"cell": {"a": 9.034, "c": 6.172}, "sites": [["Fr", "3c", 0.3828, 0, 0], ["Sb", "2b", "1/3", "2/3", 0.4673], ["Sb", "3c", 0.7516, 0, 0.5196], ["O", "3c", 0.6741, 0, 0.2377], ["O", "6d", 0.1872, 0.7212, 0.6455]], "relaxed_in": "r²SCAN+rVV10", "before_relaxation": {"source": "a guess, made by putting other elements into another crystal's structure, with its cell estimated from like compounds, by learned potentials and a fit to DFT's volumes", "space_group": "P31m", "cell": {"a": 9.152, "c": 6.464}, "sites": [["Fr", "3c", 0.3969, 0, 0], ["Sb", "2b", "1/3", "2/3", 0.4915], ["Sb", "3c", 0.7476, 0, 0.5323], ["O", "3c", 0.6565, 0, 0.267], ["O", "6d", 0.1882, 0.7239, 0.6662]]}}, "notes_on_the_results": {"notes": ["DFT reaches this structure both by itself and after a learned potential has taken the relaxation's first steps. No distortion of lower symmetry was looked for, except any that an order of spins or orbitals brings, so the crystal may be unstable against one.", "Through its 3 O, Sb1 shares corners with 3 Sb (Sb–O–Sb 123°). Through its 3 O, Sb2 shares corners with 2 Sb (Sb–O–Sb 123°). That count leaves out Fr.", "The Sb₂O₃ in the mixture lies 4 meV per atom below its usual form, which is in space group Fd-3m (COD 9007609).", "The relaxed crystal is itself among the listed phases, one built by analogy with a form of Cs₃As₅O₉.", "No moments survive from a start with parallel spins.", "The band gap is indirect, from a point near k = (0.33, −0.13, 0.1) to A. The least direct gap lies at A. Here k is in the reciprocal axes of the conventional cell."]}, "run_times": {"relaxation_and_ground_state": ["The learned potential PET-MAD, first guess at the structure, which DFT may not use (17 atoms): 15 s on 4 vCPUs (AMD EPYC).", "r²SCAN+rVV10 single point, 4 runs (17 atoms): from 87 s (96 k-points) to 3.7 min (24 k-points, spin-polarised) on 4 vCPUs (Intel Xeon), summing to 9.9 min.", "r²SCAN+rVV10 relaxation (17 atoms, 24 k-points, 9 steps): 2.3 min on 16 vCPUs (Intel Xeon).", "r²SCAN+rVV10 relaxation (17 atoms, 12 k-points, 6 steps): 5.0 min on 4 vCPUs (Intel Xeon).", "r²SCAN+rVV10 single point with band energies, 2 runs (17 atoms, 36 k-points): 26 s (bands at 22 k-points) and 38 s (bands at 44 k-points) on 16 vCPUs (Intel Xeon).", "r²SCAN+rVV10 single point with band energies (17 atoms, 36 k-points, bands at 6 k-points): 79 s on 4 vCPUs (Intel Xeon).", "r²SCAN+rVV10+SOC single point with band energies (17 atoms, 24 k-points, bands at 8 k-points): 2.0 min on 16 vCPUs (Intel Xeon).", "Together these used 2.5 vCPU-hours."]}}